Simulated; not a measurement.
{"formula": "ZnGeO3", "space_group": "R3c", "property": "Pockels effect", "method": {"name": "r²SCAN perturbation theory for χ⁽²⁾, the Raman tensors, the Born charges and the vibrations at Γ, in a clamped cell at 0 K and at low optical frequency", "program": "The DFT code for χ⁽²⁾, the Raman tensors and the refractive indices, 0.2.0 for the vibrations, the Born charges and the clamped permittivity, and 0.2.0 for the crystal's structure, with our own scripts for combining those by Veithen, Gonze and Ghosez's formula", "known_error": "In our tests on ten bulk crystals with gaps over 1.5 eV in r²SCAN, a main entry was typically 16% from the measured one and 0.6 to 1.3 times it, but three or four times off against films of AlN and GaN, and other entries were rougher."}, "notes": ["r is in Voigt's notation, with x along a and z along c. Symmetry gives the entries that aren't listed, and all change sign in the inverted crystal.", "Each largest value is over all polarisations of the light and directions of the field. The field's sense, which isn't given, is the one that makes r positive, and its parts' signs follow that.", "A field E changes the refractive index n by −n³rE/2.", "r²SCAN can make the gap of an oxide of Zn far too narrow and the electrons' response too large, as in our tests it made ZnO's d₃₃ three times what Zu et al. (arXiv:2304.14532) measured.", "The remaining notes are on the crystal's structure and ground state.", "The gap of an oxide of Zn, Cd, In or tetravalent Sn in r²SCAN is often half the real one."], "values": {"largest_r_pm_per_V": 0.59, "largest_n3r_pm_per_V": 5.16, "largest_n3r_over_the_permittivity_along_the_field_pm_per_V": 0.24, "of_the_largest_r": {"light_polarised": "along c", "field": "along c", "electrons_part_pm_per_V": 0.05, "ions_part_pm_per_V": 0.54, "clamped_permittivity_along_the_field": 26.2, "vibrations_that_give_most": [{"frequency_cm-1": 146, "part_pm_per_V": 0.67, "kinetic_energy": "63% on Zn, 23% on O and 14% on Ge"}, {"frequency_cm-1": 269, "part_pm_per_V": -0.23, "kinetic_energy": "54% on O and 44% on Ge"}, {"frequency_cm-1": 483, "part_pm_per_V": 0.2, "kinetic_energy": "100% on O"}]}, "of_the_largest_n3r_over_the_permittivity": {"light_polarised": "at θ = 61° from z and φ = 30° from x", "field": "at θ = 90° from z and φ = 30° from x", "refractive_index": 2.075, "r_pm_per_V": 0.38, "electrons_part_pm_per_V": 0.07, "ions_part_pm_per_V": 0.3, "clamped_permittivity_along_the_field": 13.8, "vibrations_that_give_most": [{"frequency_cm-1": 421, "part_pm_per_V": -0.34, "kinetic_energy": "86% on O"}, {"frequency_cm-1": 266, "part_pm_per_V": 0.21, "kinetic_energy": "58% on O and 41% on Ge"}]}, "r_pm_per_V": {"r33": 0.59, "r22": 0.25, "r51": -0.22, "r13": -0.2}, "electrons_parts_pm_per_V": {"r33": 0.05, "r22": -0.09, "r51": -0.16, "r13": -0.16}, "ions_parts_pm_per_V": {"r33": 0.54, "r22": 0.34, "r51": -0.06, "r13": -0.04}, "refractive_indices_for_light_polarised": {"across c": 2.081, "along c": 2.057}}, "structure": {"cell": {"a": 5.016, "c": 13.052}, "sites": [["Zn", "6a", 0, 0, 0], ["Ge", "6a", 0, 0, 0.2238], ["O", "18b", 0.0542, 0.345, 0.2967]], "relaxed_in": "r²SCAN", "starting_structure": "a calculated one from the Open Quantum Materials Database"}, "ground_state": {"method": "r²SCAN", "program": "dft", "energy_above_hull_meV_per_atom": 81, "magnetic_order": "none"}, "notes_on_the_results": {"notes": ["The electrons' response keeps r²SCAN's own gap, which is about 2.5 eV on its k-mesh, though a mesh can miss the band edges. The cell is clamped, as above its acoustic resonances, so the part that a piezoelectric strain adds is left out.", "The product n³r is largest for about the same light and field as r.", "The structure was relaxed with older ones. The vibrations and the Born charges have the older ones too.", "The remaining notes are on the crystal's structure and ground state.", "Another structure of this formula, one from the Materials Project in space group R-3, lies 65 meV per atom below the crystal."]}, "run_times": {"this_property": ["r²SCAN DFPT Γ-point phonons, permittivity and Born charges with their ground state (10 atoms, 162 k-points, 648-point k-mesh for the field's response in a reduced basis): 3.2 min on 16 vCPUs (Intel Xeon).", "r²SCAN DFPT Raman tensors and χ⁽²⁾ with their ground state (10 atoms, 5×5×5 k-mesh, further k-points of its own for the field's response): 67 s on 16 vCPUs (Intel Xeon).", "Together these used 70 vCPU-minutes."]}}